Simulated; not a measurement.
{"formula": "C10H11N3O3", "space_group": "P-1", "property": "spin–orbit splittings at the band edges", "method": {"name": "r²SCAN with spin–orbit coupling", "program": "dft", "known_error": "In our tests on 11 semiconductors with no atom heavier than tellurium, r²SCAN's split-off energies were typically 5% under the measured ones (in Carrier and Wei, arXiv:cond-mat/0403409), while its gaps are usually too narrow, and its spin splittings have had only one test against measurement (Sakano et al., arXiv:1205.3005)."}, "notes": ["The bands, and so the gap, were made self-consistent with spin–orbit coupling, with no atom moved.", "The crystal has an inversion, which with time reversal keeps every level twofold, so no band's spins are split.", "Coordinates of k are in the reciprocal axes of the conventional cell.", "The remaining notes are on the crystal's structure and ground state.", "In a crystal of molecules, the gap in r²SCAN+rVV10 was typically 35 to 45% narrower than by G₀W₀ in our tests."], "structure": {"cell": {"a": 5.003, "b": 7.976, "c": 12.633, "alpha": 90.52, "beta": 97.65, "gamma": 104.51}, "sites": [["C", "2i", 0.0103, 0.2836, 0.0637], ["C", "2i", 0.0576, 0.431, 0.2648], ["C", "2i", 0.1749, 0.7067, 0.7764], ["C", "2i", 0.1982, 0.6277, 0.6121], ["C", "2i", 0.2061, 0.7832, 0.8776], ["C", "2i", 0.2006, 0.1965, 0.5912], ["C", "2i", 0.242, 0.4199, 0.1017], ["C", "2i", 0.2673, 0.4957, 0.2022], ["C", "2i", 0.4193, 0.1182, 0.309], ["C", "2i", 0.5017, 0.0529, 0.6862], ["H", "2i", 0.0242, 0.1741, 0.5277], ["H", "2i", 0.1335, 0.2247, 0.6671], ["H", "2i", 0.2768, 0.628, 0.5363], ["H", "2i", 0.2673, 0.1164, 0.2383], ["H", "2i", 0.3808, 0.8886, 0.91], ["H", "2i", 0.4191, 0.0791, 0.7593], ["H", "2i", 0.3116, 0.8422, 0.3197], ["H", "2i", 0.3291, 0.1409, 0.3801], ["H", "2i", 0.4033, 0.4635, 0.0525], ["H", "2i", 0.3644, 0.3091, 0.574], ["H", "2i", 0.4479, 0.5995, 0.2316], ["O", "2i", 0.1907, 0.2644, 0.9064], ["O", "2i", 0.2012, 0.9155, 0.0748], ["O", "2i", 0.2974, 0.0441, 0.5963], ["N", "2i", 0.0007, 0.7937, 0.0416], ["N", "2i", 0.037, 0.4772, 0.3675], ["N", "2i", 0.336, 0.7391, 0.6949]], "relaxed_in": "r²SCAN+rVV10", "starting_structure": "a measured one from the Crystallography Open Database"}, "values": {"r²SCAN_gap_without_the_coupling_eV": 2.42, "r²SCAN_gap_with_the_coupling_eV": 2.42, "valence_top_at": "near k = (0.04, −0.33, 0.25)", "conduction_bottom_at": "near k = (0.33, −0.33, 0.17)", "valence_spin_splitting_meV": 0, "valence_spin_splitting_coefficient_α_eV_Å": 0, "conduction_spin_splitting_meV": 0, "conduction_spin_splitting_coefficient_α_eV_Å": 0}, "ground_state": {"method": "r²SCAN+rVV10", "program": "dft", "energy_above_hull_meV_per_atom": 336, "magnetic_order": "none"}, "notes_on_the_results": {"notes": ["Without the coupling, neither edge is a threefold level that lies clear of the other bands, so no split-off energy is given.", "The remaining notes are on the crystal's structure and ground state.", "Its volume ends 8% smaller than in the measured structure from which it began. The calculation leaves out thermal and zero-point expansion."]}, "run_times": {"this_property": ["r²SCAN single point, 2 runs (54 atoms): 13 s (24 k-points) and 27 s (100 k-points) on 16 vCPUs (Intel Xeon).", "r²SCAN single point with band energies, 3 runs (54 atoms, 24 k-points): from 9 s (bands at 15 k-points) to 50 s (bands at 82 k-points) on 16 vCPUs, summing to 69 s.", "r²SCAN+SOC single point with band energies (54 atoms, 24 k-points, with a search for the band edges over many further k-points): 26 s on 16 vCPUs (Intel Xeon).", "Together these used 36 vCPU-minutes."]}}